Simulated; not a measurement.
{"what": "The passage of one Ir atom through monolayer 1T-TiS₂ with one S vacancy in the upper face.", "series": ["Metals through monolayer 1T-TiS₂ with one S vacancy in the upper face (the metal changes)", "Ir through openings in monolayer 1T-TiS₂ (the opening changes)", "Ir through sheets with one chalcogen vacancy in the upper face (the sheet changes)"], "method": "Plane-wave PAW DFT in our DFT code, with a smooth cutoff about 570 eV, Gaussian smearing of 0.05 eV, a dipole correction and a search for lower electronic states at each minimum and top. Structures, and every value that names no other method, are from r²SCAN+rVV10 on a shifted 2×2 k-mesh, at its own lattice constant. The values of HSE06+rVV10, rev-vdW-DF2, RPBE are single points at those structures, and not their own minima or saddles. HSE06's rVV10 has our DFT code's own fitted damping. RPBE has no dispersion. Each value under energies includes the change that r²SCAN+rVV10 gave on a shifted 4×4 k-mesh. The periodic cell is neutral, with one guest, and the sheet free-standing, with no substrate, metal film or field. Energies are static, with no zero-point or thermal terms, and with collinear spin and no spin–orbit coupling.", "search": "The learned potential PET-MAD-S 1.6 proposed the structures: it dropped the atom on up to ten spots of each face (or of one, where they're alike) and put it at 16 random places in the sheet, all within 2.6 Å of the defect's middle, and relaxed 13 ways through, of which 3 had their minima relaxed in DFT. The minima and tops given here were then relaxed in r²SCAN+rVV10, with every atom free and the cell fixed, the tops by a climbing elastic band. The atom was also dropped into the widest channel, and straight over the potential's best landing, in r²SCAN+rVV10 itself. The path is the lowest over all those hops, which may be joined through copies by symmetry. Hops that looked far lower than the highest weren't climbed. No path was tried on which the atom stays behind in place of one of the sheet's, so a lower route may exist. Bands were split at their relaxed dips, which then count as stops.", "lab_check": "The barriers are unchecked, as we found no measured one for a metal's passage through a known opening. Against related measurements, mostly on supported sheets or bulk crystals, r²SCAN+rVV10 missed two of our marks. Taking a top under the free atom's energy plus 0.3 eV as passable, it gave 4 of 5 reported outcomes (3 of them inferred with DFT's help), but not the only one that was blocked, Au at bilayer silica. For K on graphene it gave a binding 46% (0.46 eV) stronger, and a height just over 7% lower, than those on graphite, against marks of 25% and 7%. It met our marks on 6 bond lengths in graphene's holes (1.2% off on average; 4 are EXAFS fits of N-doped carbon powders) and on adatoms' sites and magnetism (5 of 6 right, but not Co's site).", "known_errors": "The search can miss a lower path or minimum. A second one, with other random starts and twice the effort, moved 5 of 58 random cases' barriers by over 0.1 eV: one down by 0.4 eV (53%), and four up by 8 to 14%. Another learned potential led DFT to a barrier over 0.1 eV lower in 2 of 27 (by 4 to 5%), and to such a deeper minimum in 1 of 28 (by 7% of its binding). Cells about twice as large moved 10 barriers by 0.05 eV on average (1.5% of their mean, but 45% of the smallest), and their binding energies by up to 7%, though the cases that depend most on the k-mesh weren't among them. In 4 cases VASP, on the same structures, differed by up to 0.02 eV in the barrier (at most 8%) and up to 0.13 eV in the binding energy (29% of that one).", "definitions": "A minimum counts if the guest has pulled none of the sheet's atoms from its place and lies within 3.4 Å of the defect's axis, or else only where no other was found. A landing is the lowest such one that an atom dropped from that side relaxed into, which can lie within the sheet, or at which the proposed paths stopped at over 1.9 Å from the middle on that side, if the way from there has the same top. A barrier is the path's top over that landing, so it leaves out the energy to get away again afterwards. The binding energy is the free atom's and the empty sheet's, less that of the deepest minimum that counts, which needn't lie on the path. A height is over the sheet's middle plane, as that lies about the atom. The solid metal is fcc Ir.", "empty_sheet": {"cell": "Ti16S31", "unstrained_lattice_constant_A": 3.411, "faces_are_alike": false, "widest_straight_channel_radius_to_the_nuclei_A": 1.9, "cell_moment_muB": {"r²SCAN+rVV10": 1.98, "HSE06+rVV10": 2.0, "rev-vdW-DF2": 1.12, "RPBE": 1.4}, "work_function_of_the_upper_face_eV": 5.68, "about": "This is the lowest form that was found from starts near the plain cut. One whose atoms have hopped to other sites could be lower.", "largest_move_as_the_opening_relaxed_A": 0.4}, "free_atom_moment_muB": {"r²SCAN+rVV10": 3.0, "HSE06+rVV10": 3.0, "rev-vdW-DF2": 3.0, "RPBE": 3.0}, "energies": {"barrier_from_above_eV": {"r²SCAN+rVV10": 0.99, "HSE06+rVV10": 0.96, "rev-vdW-DF2": 0.9, "RPBE": 1.12}, "barrier_from_below_eV": {"r²SCAN+rVV10": 1.64, "HSE06+rVV10": 1.47, "rev-vdW-DF2": 1.52, "RPBE": 1.61}, "binding_energy_eV": {"r²SCAN+rVV10": 5.96, "HSE06+rVV10": 5.5, "rev-vdW-DF2": 6.27, "RPBE": 5.12}, "top_over_the_free_atom_eV": {"r²SCAN+rVV10": -4.32, "HSE06+rVV10": -4.03, "rev-vdW-DF2": -4.75, "RPBE": -3.52}, "deepest_minimum_over_the_solid_metal_eV": {"r²SCAN+rVV10": 1.62}, "top_over_the_solid_metal_eV": {"r²SCAN+rVV10": 3.26}, "deepest_minimum_over_an_adatom_on_the_perfect_sheet_eV": {"r²SCAN+rVV10": -0.59, "HSE06+rVV10": -0.54, "rev-vdW-DF2": -0.48, "RPBE": -0.42}, "top_over_an_adatom_on_the_perfect_sheet_eV": {"r²SCAN+rVV10": 1.05, "HSE06+rVV10": 0.93, "rev-vdW-DF2": 1.04, "RPBE": 1.18}}, "agreement": {"barrier_from_above": "The 4 functionals span 0.22 eV (22% of r²SCAN+rVV10's value), and agree on the sign.", "binding_energy": "The 4 functionals span 1.15 eV (19% of r²SCAN+rVV10's value), and agree on the sign.", "top_over_the_free_atom": "The 4 functionals span 1.23 eV (28% of r²SCAN+rVV10's value), and agree on the sign."}, "rates": {"about": "log₁₀ of the passages a second of an atom at the upper landing, by Arrhenius's law with an assumed, and not calculated, attempt frequency of 10¹³ per second. It leaves out getting away on the far side, and the atom's leaving by easier ways.", "at_100_C": {"r²SCAN+rVV10": -0.4, "HSE06+rVV10": 0.0, "rev-vdW-DF2": 0.8, "RPBE": -2.1, "spread_in_decades": 3.0}, "at_400_C": {"r²SCAN+rVV10": 5.6, "HSE06+rVV10": 5.8, "rev-vdW-DF2": 6.3, "RPBE": 4.6, "spread_in_decades": 1.6}}, "landing_from_above": {"height_A": 1.57, "nearest_neighbours_A": {"Ti": [2.28, 2.99, 3.03], "S": [2.33, 2.33, 2.4]}, "guest_hirshfeld_moment_muB": 0.03, "guest_bader_charge_e": -0.25, "sheet_bonds_opened": ["S–Ti from 2.36 to 3.49 Å", "S–Ti from 2.46 to 3.45 Å"], "largest_move_of_a_sheet_atom_A": 0.81, "cell_moment_muB": {"r²SCAN+rVV10": 0.96, "HSE06+rVV10": 1.0, "rev-vdW-DF2": 0.38, "RPBE": 0.62}, "work_function_of_the_upper_face_eV": 5.58}, "landing_from_below": {"height_A": -1.42, "nearest_neighbours_A": {"S": [2.23, 2.23, 2.23], "Ti": [2.59, 2.59, 2.6]}, "guest_hirshfeld_moment_muB": 0.0, "guest_bader_charge_e": -0.35, "largest_move_of_a_sheet_atom_A": 0.43, "cell_moment_muB": {"r²SCAN+rVV10": 0.0, "HSE06+rVV10": 1.0, "rev-vdW-DF2": 0.0, "RPBE": 0.0}, "about_the_moments": "On so coarse a k-mesh a hybrid can give a sheet with little or no gap a false moment.", "work_function_of_the_upper_face_eV": 5.63}, "top_of_the_path": {"height_A": 0.4, "nearest_neighbours_A": {"Ti": [2.32, 2.53, 2.62], "S": [2.36, 2.41, 2.43]}, "guest_hirshfeld_moment_muB": 0.36, "guest_bader_charge_e": -0.26, "sheet_bonds_opened": ["S–Ti from 2.41 to 3.18 Å", "S–Ti from 2.47 to 3.51 Å"], "largest_move_of_a_sheet_atom_A": 0.87, "cell_moment_muB": {"r²SCAN+rVV10": 0.98, "HSE06+rVV10": 1.0, "rev-vdW-DF2": 0.82, "RPBE": 0.87}, "work_function_of_the_upper_face_eV": 5.63, "energy_of_bending_the_sheet_alone_eV": 2.35}, "path": {"about": "From above to below, in r²SCAN+rVV10, without the finer mesh. Energies count from the landing from above, and the images' include the smearing's entropy.", "steps": [{"minimum_eV": 0.0, "height_A": 1.57, "nearest_neighbours_A": {"Ti": [2.28, 2.99, 3.03], "S": [2.33, 2.33, 2.4]}}, {"hop": "climbed", "top_eV": 0.07, "images_height_A": [1.57, 1.49, 1.54, 1.54, 1.53, 1.55], "images_eV": [0.0, 0.07, 0.04, 0.03, 0.04, 0.0], "images_cell_moment_muB": [1.0, 1.0, 0.5, 1.0, 1.0, 1.0]}, {"minimum_eV": 0.0, "height_A": 1.55, "nearest_neighbours_A": {"S": [2.17, 2.46, 2.46], "Ti": [2.44, 2.56]}}, {"hop": "climbed", "top_eV": 0.28, "images_height_A": [1.55, 1.54, 1.54, 1.53, 1.51, 1.52], "images_eV": [0.0, 0.01, 0.09, 0.22, 0.28, 0.08], "images_cell_moment_muB": [1.0, 1.0, 0.3, 1.0, 0.9, 0.0]}, {"minimum_eV": 0.07, "height_A": 1.52, "nearest_neighbours_A": {"Ti": [2.39, 2.39, 2.39]}}, {"hop": "climbed", "top_eV": 0.47, "images_height_A": [1.52, 1.48, 1.36, 1.16, 1.06], "images_eV": [0.08, 0.13, 0.47, 0.28, 0.23], "images_cell_moment_muB": [0.0, 0.0, 1.0, 1.0, 1.0]}, {"minimum_eV": 0.22, "height_A": 1.06, "nearest_neighbours_A": {"Ti": [2.43, 2.43, 2.46], "S": [2.55]}}, {"hop": "climbed", "top_eV": 0.98, "images_height_A": [1.06, 1.04, 1.02, 0.73, 0.65], "images_eV": [0.23, 0.61, 0.71, 0.98, 0.92], "images_cell_moment_muB": [1.0, 1.0, 0.0, 1.0, 1.0]}, {"minimum_eV": 0.92, "height_A": 0.65, "nearest_neighbours_A": {"S": [2.37, 2.5, 2.5], "Ti": [2.42, 2.45, 2.6]}}, {"hop": "climbed", "top_eV": 1.0, "images_height_A": [0.65, 0.4, -0.13, -0.64, -1.17, -1.09, -1.04], "images_eV": [0.92, 1.0, 0.86, 0.56, 0.16, 0.01, -0.39], "images_cell_moment_muB": [1.0, 1.0, 1.0, 1.0, 0.1, 0.0, 0.0]}, {"minimum_eV": -0.39, "height_A": -1.07, "nearest_neighbours_A": {"S": [2.26, 2.26], "Ti": [2.26, 2.73, 2.73]}}, {"hop": "climbed", "top_eV": 0.02, "images_height_A": [-1.07, -1.04, -1.08, -1.18, -1.27], "images_eV": [-0.39, -0.34, -0.14, 0.02, -0.1], "images_cell_moment_muB": [0.0, 0.0, 1.0, 1.0, 3.0]}, {"minimum_eV": -0.1, "height_A": -1.27, "nearest_neighbours_A": {"S": [2.3, 2.3, 2.37, 2.48], "Ti": [2.33, 3.08, 3.1]}}, {"hop": "climbed", "top_eV": 0.02, "images_height_A": [-1.27, -1.18, -1.05, -1.22, -1.41], "images_eV": [-0.1, 0.02, -0.39, -0.42, -0.65], "images_cell_moment_muB": [3.0, 1.0, 0.0, 0.0, 0.0]}, {"minimum_eV": -0.65, "height_A": -1.42, "nearest_neighbours_A": {"S": [2.23, 2.23, 2.23], "Ti": [2.59, 2.59, 2.6]}}], "crosses_this_far_from_the_axis_A": 0.6, "higher_paths_tops_eV": [1.13, 1.18, 1.28]}, "structures": {"about": "Cartesian positions in Å, from r²SCAN+rVV10, of the guest and of 24 of the sheet's atoms about its way.", "cell": [[13.645, 0.0, 0.0], [-6.822, 11.817, 0.0], [0.0, 0.0, 17.0]], "empty": ["Ti -1.99 1.11 -0.25", "S -1.68 -0.97 -1.39", "Ti -3.43 4.00 0.07", "S -1.72 2.87 1.35", "S -3.55 2.06 -1.51", "Ti -0.02 -2.27 -0.25", "S 1.62 -2.92 1.35", "S 0.01 -4.10 -1.51", "Ti 2.00 1.15 -0.21", "S 3.35 0.04 1.37", "S 1.65 -0.95 -1.35", "Ti 0.01 3.92 -0.02", "S 1.71 2.89 1.37", "S 0.00 1.90 -1.35", "S -1.72 4.93 -1.38", "Ti 3.41 -1.94 -0.01", "Ti 3.46 4.02 0.05", "S 3.56 2.05 -1.51", "S 1.72 4.94 -1.39", "Ti -5.21 0.97 0.05", "S -3.34 0.03 1.36", "S -5.14 -0.99 -1.39", "Ti -3.42 -1.97 0.00", "S -1.64 -2.91 1.36"], "landing_from_above": ["Ir -1.48 0.18 1.25", "Ti -1.61 0.96 -0.89", "S -1.78 -1.20 -1.80", "Ti -3.42 3.88 0.04", "S -1.58 2.58 1.16", "S -3.63 1.98 -1.49", "Ti 0.01 -1.97 -0.28", "S 1.62 -2.88 1.32", "S -0.03 -4.01 -1.40", "Ti 1.86 1.09 -0.20", "S 3.27 0.00 1.39", "S 1.75 -0.96 -1.48", "Ti 0.05 3.98 -0.06", "S 1.65 2.86 1.37", "S 0.22 2.07 -1.71", "S -1.72 4.91 -1.37", "Ti 3.40 -1.97 0.00", "Ti 3.38 3.94 0.09", "S 3.53 2.01 -1.43", "S 1.76 4.96 -1.36", "Ti -5.17 0.94 0.12", "S -3.75 -0.02 1.70", "S -5.16 -0.94 -1.32", "Ti -3.40 -1.78 0.05", "S -1.49 -2.13 1.54"], "landing_from_below": ["Ir 0.00 0.01 -1.57", "Ti -1.94 1.12 -0.27", "S -1.93 -1.12 -1.61", "Ti -3.42 4.01 0.07", "S -1.69 2.84 1.32", "S -3.56 2.06 -1.51", "Ti 0.00 -2.23 -0.27", "S 1.62 -2.89 1.32", "S 0.00 -4.11 -1.51", "Ti 1.94 1.12 -0.27", "S 3.31 0.04 1.32", "S 1.93 -1.12 -1.61", "Ti 0.00 3.95 -0.04", "S 1.69 2.84 1.32", "S 0.00 2.24 -1.62", "S -1.75 4.99 -1.35", "Ti 3.42 -1.97 -0.04", "Ti 3.42 4.01 0.07", "S 3.56 2.06 -1.51", "S 1.75 4.99 -1.35", "Ti -5.18 0.97 0.07", "S -3.31 0.04 1.32", "S -5.19 -0.98 -1.35", "Ti -3.42 -1.97 -0.04", "S -1.62 -2.89 1.32"], "top_of_the_path": ["Ir -0.12 0.49 0.38", "Ti -2.34 1.17 0.36", "S -1.65 -0.76 -1.03", "Ti -3.43 4.06 0.04", "S -1.87 3.12 1.56", "S -3.56 2.05 -1.33", "Ti 0.12 -2.08 -0.05", "S 1.78 -2.85 1.37", "S -0.01 -3.94 -1.42", "Ti 2.13 0.99 -0.65", "S 3.41 0.02 1.12", "S 1.81 -1.13 -1.64", "Ti -0.02 3.81 0.02", "S 1.22 2.16 1.38", "S 0.10 1.95 -1.52", "S -1.72 4.85 -1.37", "Ti 3.51 -1.97 -0.18", "Ti 3.67 4.09 -0.24", "S 3.69 2.15 -1.77", "S 1.69 4.87 -1.34", "Ti -5.35 0.99 0.08", "S -3.68 -0.03 1.71", "S -5.04 -1.00 -1.30", "Ti -3.48 -2.01 0.23", "S -1.61 -2.90 1.50"]}, "run_times": ["relaxation with r²SCAN+rVV10 in our DFT code (3 atoms): 6 s on 8 vCPUs (AMD EPYC).", "starting structures, relaxed by the learned potential PET-MAD-S 1.6 (47 atoms): 35 s on 4 vCPUs (AMD EPYC).", "r²SCAN+rVV10 relaxations in our DFT code, with searches for lower electronic states, 39 runs (47 to 48 atoms): 149 to 1,683 s each on 16 vCPUs (AMD EPYC, Intel Xeon).", "a search for resting places and paths, by the learned potential PET-MAD-S 1.6 (48 atoms): 1,595 s on 8 vCPUs (AMD EPYC).", "r²SCAN+rVV10 climbing elastic band in our DFT code, with a search for lower electronic states at its top, 17 runs (48 atoms): 780 to 4,822 s each on 16 vCPUs (AMD EPYC, Intel Xeon).", "single points in our DFT code, with searches for lower electronic states, by r²SCAN+rVV10, rev-vdW-DF2, RPBE, 5 runs (1 to 48 atoms): 139 to 1,504 s each on 16 vCPUs (AMD EPYC, Intel Xeon).", "HSE06+rVV10 single point in our DFT code, started from r²SCAN+rVV10's, with searches for lower electronic states, 4 runs (1 to 48 atoms): 32 to 177 s each on one H200.", "HSE06+rVV10 single point in our DFT code, started from r²SCAN+rVV10's, with searches for lower electronic states (48 atoms): 56 s on one H100.", "single points in our DFT code, with searches for lower electronic states, by r²SCAN+rVV10 (47 atoms): 288 s on 16 vCPUs (AMD EPYC).", "r²SCAN+rVV10 relaxation of the solid metal in our DFT code (1 atoms): 9 s on 8 vCPUs (AMD EPYC)."]}